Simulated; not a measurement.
{"material": "amorphous Si₈₈Y₁₂ oxide", "family": "silicate glasses and oxynitrides", "design": {"base": "Si", "second": "Y", "second_percent": 12, "third": null, "third_percent": 0, "fourth": null, "fourth_percent": 0, "nitrogen": 0}, "nominal_atomic_percent": {"O": 65.99, "Si": 29.93, "Y": 4.08}, "method": "One cell of this glass, which learned potentials quenched from the melt and DFT then relaxed. One cell's values scatter about the glass's. Springs kept the hot anions from pairing. So fast a quench leaves more disorder than a real glass has, and the composition may really crystallise or unmix. VASP then calculated the cells in r²SCAN+rVV10 at one k-point, without spin. A cell counts as relaxed if no force is over 0.15 eV/Å. A learned potential proposes how the ions follow a strain or a field, and directions in which it slides are pinned. That can leave one cell's modulus a fifth too high. The moduli are Voigt's averages, an upper bound. Neighbours are counted within 1.32 times the cation's usual distance to its three nearest anions, and their means are over the cations. The mean bond length averages each kind of bond's median. The formation energy is from the elements' crystals and molecules, whose runs had their own cutoff and k-meshes, with no correction. The electrons' responses are plain r²SCAN's. The spectrum is of independent electrons on a finer mesh, with the empty bands raised by HSE06's shift. Tauc's line is fitted where α is 30,000 to 200,000 per cm, and no gap is given where it ends well below the cells' lowest transitions. The index is at 633 nm, from ε∞ in a finite field, with that spectrum's dispersion.", "check_against_measurements": {"summary": "Against measurements on dense films and bulk glasses of oxides and oxynitrides, this method's mean error, and its root-mean-square error in a change, were: density 1% low and 5% (45 cases); Young's modulus 18% low and 21% (29 cases); index 1% high and 3% (34 cases); dielectric constant κ 3% low and 37% (76 cases); Tauc gap 13% low and 23% (31 cases, and 1 with no value). Over amorphous materials of all sorts, they were 1% high and 2% for 50 bond lengths, and 1% high and 13% for 53 coordination numbers. No formation energy or thermal conductivity was compared.", "properties": {"density": {"bar": "met", "least_change_taken_as_resolved": "12%"}, "Young's modulus": {"bar": "missed, with an error in a change of 21% (23% among films), against a bar of 11% and 64% for predicting no change", "least_change_taken_as_resolved": "26%"}, "refractive index": {"bar": "missed, with an error in a change of 4.1% among films, against a bar of 3.5% and 19% for predicting no change", "least_change_taken_as_resolved": "7%"}, "dielectric constant κ": {"bar": "missed, with an error in a change of 37% (45% among films), against a bar of 15% and 90% for predicting no change", "least_change_taken_as_resolved": "57%"}, "Tauc gap": {"bar": "missed, with an error in a change of 23%, against a bar of 9% and 39% for predicting no change", "least_change_taken_as_resolved": "26%"}, "mean bond length": {"bar": "missed, with an error in a change of 2.7% among films, against a bar of 2% and 22% for predicting no change", "least_change_taken_as_resolved": "4%"}, "mean coordination number": {"bar": "missed, with an error in a change of 13% (15% among films), against a bar of 10% and 69% for predicting no change", "least_change_taken_as_resolved": "17%"}}}, "atoms_in_the_cell": {"O": 66, "Si": 30, "Y": 4}, "density_g_per_cm3": 2.519, "youngs_modulus_gpa": 54.447, "mean_coordination": 4.147, "mean_bond_length_angstrom": 1.711, "formation_energy_ev_per_atom": -3.054, "static_dielectric_constant": 4.86, "refractive_index": 1.516, "tauc_gap_ev": 7.063, "bulk_modulus_gpa": 28.751, "shear_modulus_gpa": 22.986, "electronic_dielectric_constant": 2.27, "hse06_gap_between_levels_at_gamma_ev": 6.319, "failures": [], "structure_from_the_learned_potential": {"cubic_cell_side_angstrom": 11.43, "positions_angstrom": {"O": [[5.088, 0.022, 10.898], [10.918, 9.364, 5.722], [2.697, 9.429, 4.907], [0.606, 1.552, 0.814], [11.233, 4.347, 11.139], [6.648, 10.574, 8.897], [2.493, 0.182, 10.801], [1.547, 10.01, 7.18], [10.053, 8.958, 3.241], [7.904, 2.345, 7.169], [8.374, 9.686, 5.047], [3.65, 7.118, 9.432], [0.248, 6.156, 1.476], [8.378, 3.859, 9.175], [1.864, 2.779, 10.298], [5.231, 5.728, 4.616], [0.822, 5.069, 5.738], [6.93, 5.461, 11.275], [3.999, 10.888, 6.697], [1.126, 2.054, 3.396], [6.75, 1.702, 9.556], [10.599, 4.332, 7.752], [5.104, 6.241, 7.253], [9.714, 10.723, 1.315], [7.142, 2.487, 4.638], [10.649, 11.141, 7.6], [9.163, 5.522, 1.24], [5.085, 8.106, 0.654], [8.513, 8.666, 8.51], [6.575, 7.97, 4.245], [0.901, 7.625, 9.627], [0.636, 10.668, 2.669], [1.241, 7.827, 3.211], [8.555, 8.734, 11.346], [0.339, 0.837, 9.653], [2.589, 6.888, 5.241], [10.821, 3.667, 2.164], [1.979, 6.105, 7.784], [3.713, 8.438, 7.233], [2.406, 7.705, 0.878], [0.054, 2.602, 5.874], [7.637, 11.274, 11.233], [3.914, 0.883, 4.513], [7.566, 3.577, 1.81], [9.543, 7.271, 5.252], [9.841, 4.548, 5.226], [6.744, 6.135, 2.291], [5.896, 3.882, 6.499], [3.81, 8.071, 3.022], [2.129, 5.363, 10.392], [9.956, 10.477, 10.116], [1.801, 3.808, 1.261], [5.926, 8.085, 8.923], [11.362, 8.699, 1.029], [10.04, 1.486, 3.943], [3.401, 4.612, 6.125], [3.566, 1.154, 1.525], [3.531, 10.098, 1.317], [5.831, 10.53, 4.758], [5.735, 1.219, 6.465], [9.574, 6.157, 9.512], [6.526, 8.999, 6.7], [0.671, 0.243, 5.317], [8.484, 5.69, 7.152], [7.743, 5.546, 4.531], [9.28, 1.381, 9.151]], "Si": [[3.759, 0.065, 0.393], [4.947, 5.095, 6.101], [11.079, 4.101, 6.231], [3.763, 8.457, 1.413], [1.444, 4.12, 11.091], [4.882, 0.214, 5.553], [10.403, 0.265, 9.097], [10.654, 4.967, 1.103], [2.086, 6.611, 9.341], [6.806, 9.312, 5.142], [1.352, 1.317, 10.784], [0.024, 1.569, 4.615], [0.764, 2.732, 1.931], [6.495, 0.2, 10.127], [6.657, 2.489, 6.132], [8.904, 10.314, 11.418], [7.046, 9.148, 8.214], [0.22, 10.585, 6.456], [4.583, 7.461, 8.166], [6.503, 6.395, 3.867], [7.537, 5.055, 1.254], [9.259, 5.022, 8.463], [10.835, 9.856, 2.126], [9.72, 8.826, 4.799], [0.968, 7.581, 1.615], [2.587, 7.999, 4.092], [8.035, 2.334, 8.773], [2.202, 5.685, 6.256], [2.99, 9.678, 6.532], [8.893, 5.855, 5.609]], "Y": [[8.728, 3.143, 3.529], [2.579, 0.099, 3.125], [10.239, 8.113, 9.801], [6.72, 7.496, 10.992]]}}, "structure_relaxed_by_dft": {"cubic_cell_side_angstrom": 11.411, "positions_angstrom": {"O": [[5.068, 0.014, 10.864], [10.908, 9.342, 5.704], [2.696, 9.419, 4.901], [0.605, 1.544, 0.816], [11.212, 4.329, 11.115], [6.658, 10.554, 8.885], [2.471, 0.15, 10.776], [1.545, 9.982, 7.179], [10.049, 8.919, 3.22], [7.908, 2.365, 7.154], [8.367, 9.667, 5.016], [3.656, 7.115, 9.425], [0.234, 6.149, 1.465], [8.355, 3.859, 9.183], [1.878, 2.767, 10.286], [5.211, 5.715, 4.608], [0.8, 5.077, 5.741], [6.902, 5.429, 11.236], [3.995, 10.883, 6.688], [1.126, 2.053, 3.399], [6.722, 1.706, 9.527], [10.571, 4.326, 7.758], [5.105, 6.232, 7.24], [9.7, 10.709, 1.319], [7.128, 2.492, 4.624], [10.625, 11.12, 7.582], [9.127, 5.496, 1.243], [5.091, 8.095, 0.649], [8.526, 8.656, 8.476], [6.556, 7.958, 4.227], [0.911, 7.63, 9.63], [0.642, 10.654, 2.67], [1.238, 7.82, 3.199], [8.536, 8.728, 11.335], [0.328, 0.848, 9.631], [2.582, 6.88, 5.234], [10.8, 3.659, 2.162], [1.974, 6.113, 7.777], [3.723, 8.427, 7.221], [2.411, 7.678, 0.87], [0.074, 2.597, 5.883], [7.62, 11.278, 11.221], [3.907, 0.908, 4.512], [7.521, 3.552, 1.803], [9.537, 7.248, 5.244], [9.811, 4.52, 5.229], [6.718, 6.124, 2.274], [5.881, 3.871, 6.497], [3.81, 8.056, 3.018], [2.125, 5.358, 10.376], [9.931, 10.47, 10.103], [1.801, 3.802, 1.263], [5.939, 8.068, 8.907], [11.355, 8.694, 1.009], [10.027, 1.48, 3.953], [3.382, 4.601, 6.124], [3.542, 1.155, 1.504], [3.527, 10.074, 1.315], [5.814, 10.515, 4.738], [5.754, 1.205, 6.461], [9.548, 6.158, 9.522], [6.528, 8.992, 6.682], [0.684, 0.24, 5.314], [8.461, 5.683, 7.148], [7.725, 5.539, 4.518], [9.251, 1.38, 9.133]], "Si": [[3.744, 0.053, 0.383], [4.93, 5.081, 6.093], [11.054, 4.09, 6.236], [3.763, 8.436, 1.408], [1.448, 4.111, 11.074], [4.879, 0.224, 5.542], [10.377, 0.269, 9.077], [10.623, 4.955, 1.094], [2.092, 6.611, 9.336], [6.796, 9.301, 5.12], [1.35, 1.306, 10.764], [0.033, 1.568, 4.62], [0.763, 2.726, 1.934], [6.478, 0.206, 10.106], [6.656, 2.49, 6.122], [8.882, 10.31, 11.406], [7.053, 9.132, 8.194], [0.223, 10.562, 6.446], [4.59, 7.451, 8.156], [6.48, 6.38, 3.851], [7.498, 5.025, 1.241], [9.233, 5.022, 8.468], [10.826, 9.839, 2.118], [9.712, 8.799, 4.78], [0.97, 7.565, 1.602], [2.583, 7.989, 4.085], [8.014, 2.341, 8.76], [2.189, 5.682, 6.251], [2.992, 9.668, 6.529], [8.872, 5.836, 5.601]], "Y": [[8.71, 3.127, 3.506], [2.585, 0.107, 3.121], [10.237, 8.108, 9.794], [6.728, 7.467, 10.985]]}}, "run_times": ["melt and quench on the learned potential PET-MAD-S 1.6 (with VASP's single points, to correct its pressure), 6 runs (100 atoms): 4,689 to 6,181 s each on 4 vCPUs (AMD EPYC, Intel Xeon).", "r²SCAN+rVV10 relaxation in VASP, 6 runs (100 atoms): 278 to 622 s each on 16 vCPUs (AMD EPYC, Intel Xeon).", "r²SCAN response to a field in VASP, 4 runs (100 atoms): 1,241 to 2,283 s each on 16 vCPUs (AMD EPYC, Intel Xeon).", "r²SCAN+rVV10 force constants in VASP, 4 runs (100 atoms): 629 to 836 s each on 16 vCPUs (AMD EPYC, Intel Xeon).", "r²SCAN+rVV10 elastic constants in VASP, 5 runs (100 atoms): 908 to 1,884 s each on 16 vCPUs (AMD EPYC, Intel Xeon).", "HSE06 levels in VASP, 4 runs (100 atoms): 142 to 246 s each on 16 vCPUs (AMD EPYC).", "r²SCAN optical spectrum in VASP, 4 runs (100 atoms): 540 to 704 s each on 16 vCPUs (AMD EPYC).", "r²SCAN response to a field in VASP (again, by damped steps, as the Born charges had missed their sum rule), 2 runs (100 atoms): 1,736 to 3,358 s each on 16 vCPUs (AMD EPYC, Intel Xeon).", "r²SCAN+rVV10 elastic constants in VASP, with no result: 735 s on 16 vCPUs (Intel Xeon)."]}